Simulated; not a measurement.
{"formula": "Na3Cd2IrO6", "space_group": "C2/m", "property": "band gap", "method": {"name": "HSE06, without phonons or spin–orbit coupling", "program": "dft", "known_error": "In our one test on a magnet of a 4d or 5d metal HSE06's gap was about 2 eV wider than the measured one, and in 44 magnetic insulators of 3d metals it missed by 0.7 eV on average."}, "notes": ["Whether the gap is direct is judged in the zone of the magnetic cell, which is twice as large as the crystal's primitive cell and folds its bands.", "HSE06 with spin–orbit coupling isn't set up here for magnets.", "Spin–orbit coupling, which is left out, may change this gap.", "The remaining notes are on the crystal's structure and ground state.", "Without a U, r²SCAN can turn an insulating oxide or halide with moments into a metal.", "The magnetic orders were compared without spin–orbit coupling, which is strong on Ir, and can change which is lowest.", "r²SCAN can give a metal moments that are too large, or that the real one lacks, and can choose the wrong order."], "caution": "Some of these results are doubtful; see the notes after them.", "structure": {"cell": {"a": 5.685, "b": 9.835, "c": 5.648, "beta": 110.46}, "sites": [["Na", "2a", 0, 0, 0], ["Na", "4g", 0, 0.3322, 0], ["Cd", "4h", 0, 0.1685, 0.5], ["Ir", "2d", 0, 0.5, 0.5], ["O", "4i", 0.2833, 0, 0.7046], ["O", "8j", 0.2168, 0.3535, 0.7172]], "relaxed_in": "r²SCAN", "starting_structure": "a measured one from the Crystallography Open Database"}, "values": {"band_gap_eV": 1.25, "gap_type": "indirect", "least_direct_gap_eV": 1.31, "band_gap_with_spin_orbit_eV": null}, "ground_state": {"method": "r²SCAN", "program": "dft", "energy_above_hull_meV_per_atom": 17, "band_gap_eV": 0.0, "band_gap_with_spin_orbit_eV": 0.0, "magnetic_order": "antiferromagnetic"}, "notes_on_the_results": {"notes": ["HSE06 can hold up moments and open a false gap in a compound of a 4d or 5d metal that is really a metal, as many ruthenates and molybdates are.", "The structure was relaxed as a metal's, since r²SCAN leaves it no gap.", "The remaining notes are on the crystal's structure and ground state.", "Spin–orbit coupling takes the ground state's density of states at the Fermi level from 0.08 to 0.14 per eV per atom.", "By the formula's charges, its Ir has four 5d electrons, and in an octahedron spin–orbit coupling usually leaves such an ion with no moment (J = 0). So the real crystal may well have no moments on Ir, and no order of them. In our tests K₂OsBr₆ and Ba₂YIrO₆ kept their moments even with the coupling, though both are really non-magnetic (Warzanowski et al., doi:10.1103/PhysRevB.108.125120, 2023; and Hammerath et al., arXiv:1707.06027, 2017)."]}, "run_times": {"this_property": ["HSE06 single point with band energies (24 atoms, 75 k-points, bands at 11 k-points, spin-polarised): 4.8 min on 16 vCPUs (AMD EPYC)."]}}